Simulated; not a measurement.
{"formula": "Fe2(O2)F5", "space_group": "Imma", "property": "electric field gradients and quadrupole couplings", "method": {"name": "r²SCAN+U (U = 2.5 eV on Fe)", "program": "dft", "known_error": "In our tests on 74 crystals, none a known magnet or with a U, 83 quadrupole couplings lay typically 10% from the measured ones, but small ones can be far off, and in four salts with nearly degenerate d orbitals Fe's Mössbauer splittings were mostly 1.6 to 3 times too large."}, "notes": ["The gradients are for atoms at rest. Vzz is the tensor's principal value of largest size. A coupling is the size of eQVzz/h, for the isotope's tabulated quadrupole moment Q (Stone, IAEA, INDC(NDS)-0833, 2021). A site's number counts its element's sites in the structure's order.", "The gradients are those of the magnetic state, whose order, uneven filling of the orbitals or slight distortion can give a site a gradient or an asymmetry that the structure's symmetry forbids. Where it makes a site's atoms differ, the largest is given. An NQR line leaves out the hyperfine field of that order, which would split it.", "The remaining notes are on the crystal's structure and ground state.", "In our tests on five chlorides and bromides, the gap in r²SCAN with a U was up to 1.5 eV too narrow. We have tested no fluoride, whose gap may be several eV too narrow.", "r²SCAN+U can choose the wrong magnetic order, or give one to a crystal that really has none."], "caution": "The crystal's structure or ground state is in some doubt; see the notes after the results.", "values": {"sites": {"Fe1": {"Vzz_1e21_V_per_m2": -8.63, "asymmetry": 0.05}, "Fe2": {"Vzz_1e21_V_per_m2": 3.57, "asymmetry": 0.2}, "O": {"Vzz_1e21_V_per_m2": 17.5, "asymmetry": 0.31, "Vzz_axis": "towards a neighbouring O", "isotope": "17O", "quadrupole_coupling_size_MHz": 10.8, "highest_NQR_line_MHz": 3.19}, "F1": {"Vzz_1e21_V_per_m2": 10.9, "asymmetry": 0.16}, "F2": {"Vzz_1e21_V_per_m2": 10.4, "asymmetry": 0.28}}}, "structure": {"cell": {"a": 7.536, "b": 11.192, "c": 5.508}, "sites": [["Fe", "4a", 0, 0, 0], ["Fe", "4c", 0.25, 0.25, 0.25], ["O", "8h", 0, 0.0345, 0.5872], ["F", "4e", 0, 0.25, 0.3627], ["F", "16j", 0.1804, 0.1254, 0.0262]], "relaxed_in": "r²SCAN+U (U = 2.5 eV on Fe)", "starting_structure": "a calculated one from the Alexandria database"}, "ground_state": {"method": "r²SCAN+U", "program": "dft", "energy_above_hull_meV_per_atom": 147, "magnetic_order": "ferrimagnetic"}, "notes_on_the_results": {"notes": ["By Löwdin's projections, O's p orbital along the axis of Vzz holds 1.16 electrons, and the two across it 1.56 each on average. These counts move charge from anions to cations, so they compare only between sites with like neighbours, and to about 0.03 electron. In our tests such counts followed large changes of a gradient, but not always those of about 10%.", "The remaining notes are on the crystal's structure and ground state.", "The crystal holds O₂ or O₃ units that are hardly reduced. They gain from oxygen's fitted energy without having reacted, so it looks more stable than it is.", "The electrons with a U may settle in several states, and this is the lowest that a search found in this cell."]}, "run_times": {"this_property": ["r²SCAN+U single point with electric field gradients (18 atoms, 192 k-points, spin-polarised): 24 s on 16 vCPUs (AMD EPYC).", "r²SCAN+U single point (18 atoms, 192 k-points, spin-polarised): 33 s on 16 vCPUs (AMD EPYC).", "Together these used 15 vCPU-minutes."]}}